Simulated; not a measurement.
{"formula": "InSb2Te", "space_group": "C2/m", "property": "Mössbauer parameters", "of": {"nucleus": "121Sb"}, "method": {"name": "r²SCAN+rVV10", "program": "dft", "known_error": "In our tests its isomer shifts missed 16 measured ones by 0.5 mm/s on average, and its quadrupole couplings missed 83 measured ones of various elements, three of them Sb's, by 10% in the median."}, "notes": ["The parameters are for atoms at rest. Velocities are for the γ ray of 37.13 keV. The coupling is eQVzz, for the ground level's tabulated quadrupole moment Q of −543 mb (Stone, IAEA, INDC(NDS)-0833, 2021).", "The isomer shift is against InSb, from the density at the nucleus by a straight line that is fitted to the measured shifts of 16 sites. In our tests that line put InSb itself at +0.47 mm/s, and not at zero. How well it ranks similar crystals hasn't been tested.", "Spin–orbit coupling is left out, which can move the gradients at and beside In, Sb and Te. In our tests it moved some heavy elements' by next to nothing, and Bi's in Bi₂Se₃ by over half.", "Where the asymmetry is near 1, the signs and Vzz's axis say little."], "structure": {"cell": {"a": 12.86, "b": 4.335, "c": 4.453, "beta": 107.43}, "sites": [["In", "2a", 0, 0, 0], ["Sb", "4i", 0.2428, 0, 0.2114], ["Te", "2d", 0, 0.5, 0.5]], "relaxed_in": "r²SCAN+rVV10", "starting_structure": "a calculated one from the Alexandria database"}, "values": {"sites": {"Sb": {"isomer_shift_mm_per_s": -2.27, "quadrupole_coupling_mm_per_s": 2.19, "Vzz_1e21_V_per_m2": -5.01, "asymmetry": 0.96, "Vzz_axis": "along its bonds to In and Te"}}}, "ground_state": {"method": "r²SCAN+rVV10", "program": "dft", "energy_above_hull_meV_per_atom": 90, "magnetic_order": "none"}, "notes_on_the_results": {"notes": ["By Löwdin's projections, Sb's valence shell holds 1.73 s and 3.19 p electrons, of which the p orbital along the axis of Vzz holds 1.11 electrons, and the two across it 1.04 each on average. These counts move charge from anions to cations, so they compare only between sites with like neighbours, and to about 0.03 electron. In our tests an imbalance of under 0.2 electron followed the gradient poorly. In a few test crystals an s electron was worth about −19 mm/s of shift, and a p electron +1."]}, "run_times": {"this_property": ["r²SCAN+rVV10 single point with electric field gradients, 2 runs (4 atoms): 11 s (3,840 k-points) and 40 s (9,600 k-points) on 16 vCPUs (AMD EPYC).", "r²SCAN+rVV10 single point (4 atoms, 1,944 k-points): 17 s on 16 vCPUs (AMD EPYC).", "Together these used 18 vCPU-minutes."]}}